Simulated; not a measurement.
{"formula": "Cs2KMg2Br7", "space_group": "I4/mmm", "property": "Bader charges", "method": {"name": "r²SCAN+rVV10, with Bader's analysis of the density", "program": "our DFT code", "known_error": "In our tests on over 100 crystals, our DFT code's and VASP's mean charges of an element differed by 0.01 e in the median, and by about 0.3 e at most, in perchlorates, where our DFT code's match a calculation with all the electrons."}, "notes": ["A Bader charge is not an oxidation state: in a salt it's usually smaller, and in an alloy it also counts how the atoms share the space.", "Our own script averages the atoms' charges, and gives any maximum of the density on a bond between two like atoms of a non-metal or metalloid to those atoms.", "The remaining notes are on the crystal's structure and ground state.", "The gap of a halide in r²SCAN+rVV10 is typically 25 to 35% too narrow, by our tests."], "structure": {"cell": {"a": 5.316, "c": 27.928}, "sites": [["Cs", "4e", 0, 0, 0.1811], ["K", "2a", 0, 0, 0], ["Mg", "4e", 0, 0, 0.4043], ["Br", "2b", 0, 0, 0.5], ["Br", "4e", 0, 0, 0.31], ["Br", "8g", 0, 0.5, 0.0905]], "relaxed_in": "r²SCAN+rVV10", "starting_structure": "a calculated one from the Alexandria database"}, "values": {"mean_charges_e": {"Cs": 0.85, "K": 0.89, "Mg": 1.72, "Br": -0.86}, "mean_basin_volumes_Å3": {"Cs": 38.4, "K": 23.6, "Mg": 5.9, "Br": 39.2}}, "ground_state": {"method": "r²SCAN+rVV10", "program": "our DFT code", "energy_above_hull_meV_per_atom": 45, "magnetic_order": "none"}, "notes_on_the_results": {"notes": ["The basins leave out 2% of the cell, where the density is under 0.001 electrons per bohr³."]}, "run_times": {"this_property": ["Our DFT code, r²SCAN+rVV10 single point with Bader charges (12 atoms, 100 k-points): 31 s on 4 vCPUs (Intel Xeon)."]}}